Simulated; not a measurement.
{"formula": "Sc3Rh2Ga3Ge", "space_group": "P-62m", "property": "electric field gradients and quadrupole couplings", "method": {"name": "r²SCAN", "program": "dft", "known_error": "In our tests on 74 crystals, 83 quadrupole couplings of various elements lay typically 10% from the measured ones, and within 25% four times in five, though small ones can be far off."}, "notes": ["The gradients are for atoms at rest. Vzz is the tensor's principal value of largest size. A coupling is the size of eQVzz/h, for the isotope's tabulated quadrupole moment Q (Stone, IAEA, INDC(NDS)-0833, 2021)."], "caution": "Some of these results are doubtful; see the notes after them.", "structure": {"cell": {"a": 7.097, "c": 3.551}, "sites": [["Sc", "3f", 0.394, 0, 0], ["Rh", "2d", "1/3", "2/3", 0.5], ["Ga", "3g", 0.7228, 0, 0.5], ["Ge", "1a", 0, 0, 0]], "relaxed_in": "r²SCAN", "starting_structure": "a calculated one from the Open Quantum Materials Database"}, "values": {"sites": {"Sc": {"Vzz_1e21_V_per_m2": 2.61, "asymmetry": 0.15, "isotope": "45Sc", "quadrupole_coupling_size_MHz": 13.9, "highest_NQR_line_MHz": 2.97}, "Rh": {"Vzz_1e21_V_per_m2": 12.3, "asymmetry": 0.0}, "Ga": {"Vzz_1e21_V_per_m2": -9.27, "asymmetry": 0.71, "Vzz_axis": "at right angles to c", "isotope": "69Ga", "quadrupole_coupling_size_MHz": 38.3, "highest_NQR_line_MHz": 20.7}, "Ge": {"Vzz_1e21_V_per_m2": 1.75, "asymmetry": 0.0, "isotope": "73Ge", "quadrupole_coupling_size_MHz": 8.3, "highest_NQR_line_MHz": 1.38}}}, "ground_state": {"method": "r²SCAN", "program": "dft", "energy_above_hull_meV_per_atom": 131, "magnetic_order": "none"}, "notes_on_the_results": {"notes": ["By Löwdin's projections, Ga's p orbital along the axis of Vzz holds 0.95 electrons, and the two across it 0.69 each on average. These counts move charge from anions to cations, so they compare only between sites with like neighbours, and to about 0.03 electron. In our tests such counts followed large changes of a gradient, but not always those of about 10%.", "At Sc, Rh and Ge, a coarser mesh of k-points may change the gradient by up to a quarter, or by 0.04 × 10²¹ V/m² where it is small."]}, "run_times": {"this_property": ["r²SCAN single point with electric field gradients (9 atoms, 3,312 k-points): 14 s on 16 vCPUs (AMD EPYC).", "r²SCAN single point with electric field gradients (9 atoms, 1,458 k-points): 66 s on 4 vCPUs (Intel Xeon).", "r²SCAN single point (9 atoms, 686 k-points): 59 s on 4 vCPUs (Intel Xeon).", "Together these used 12 vCPU-minutes."]}}